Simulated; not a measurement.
{"formula": "RuSi", "space_group": "C2/m", "property": "surface energy and work function", "of": {"face": "(0 0 1)", "termination": "Si, with Ru at 0.45 Å beneath it as cut"}, "method": {"name": "r²SCAN on a slab", "program": "dft", "known_error": "In our r²SCAN tests, work functions were 0.2 eV too low on average and up to 0.7 (37 faces of 16 crystals), and five elements' mean surface energies within 21% of measurement; compounds' are untested."}, "notes": ["The surface stress is rough: in our test on one face of a metal, it went from 0.8 to 1.9 N/m with the mesh and the thickness.", "The cut breaks 31.9 Ru–Si (2.51 Å) and 8.0 Ru–Ru (2.78 Å) bonds per nm², for the two new faces together.", "The slab is bare and stoichiometric. A learned potential (PET-OMat) chose its cut and starting positions, from which r²SCAN relaxed it. A reconstruction may have been missed, and no other thickness was tried."], "structure": {"cell": {"a": 8.761, "b": 2.862, "c": 4.217, "beta": 106.31}, "sites": [["Ru", "4i", 0.1184, 0, 0.2984], ["Si", "4i", 0.3755, 0, 0.1868]], "relaxed_in": "r²SCAN", "starting_structure": "a calculated one from the Alexandria database", "slab": {"atoms": 16, "thickness_A": 16.2, "surface_cell": {"a": 2.86, "b": 4.61, "gamma": 71.9}}}, "values": {"surface_energy_J_per_m2": 1.81, "work_function_eV": 5.19, "tensile_surface_stress_averaged_over_directions_N_per_m": 2.6, "outer_atoms_move_out_from_slab_middle_A": {"Si": -0.12}}, "ground_state": {"method": "r²SCAN", "program": "dft", "energy_above_hull_meV_per_atom": 98, "magnetic_order": "none"}, "notes_on_the_results": {"notes": ["The remaining notes are on the crystal's structure and ground state.", "The crystal lies 98 meV per atom above another structure of this formula, one from the Materials Project in space group P2_13."]}, "run_times": {"this_property": ["The learned potential PET-OMat, first guess at the structure, which DFT may not use (4 atoms): 9 s on 4 vCPUs (AMD EPYC).", "The learned potential PET-OMat, screening and relaxations of candidate slabs, 3 runs (at most 112 atoms): from 31 s (1 face) to 70 s (12 faces) on 16 vCPUs, summing to 2.2 min.", "r²SCAN relaxation in a fixed cell, 3 runs (cell with vacuum): from 16 s (16 atoms, 117 k-points, 5 steps) to 45 s (16 atoms, 104 k-points, 5 steps) on 16 vCPUs, summing to 94 s.", "r²SCAN single point, 6 runs: from 8 s (4 atoms, 3,952 k-points) to 46 s (16 atoms, 247 k-points, cell with vacuum) on 16 vCPUs, summing to 2.4 min.", "Together these used 1.7 vCPU-hours.", "These runs were for 3 cuts of its faces together."]}}